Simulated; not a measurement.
{"formula": "Y2Ni2Rh5Zn", "space_group": "P4/mbm", "property": "plasma frequency and Fermi velocity", "method": {"name": "r²SCAN", "program": "The DFT code and BoltzTraP2 26.3.1", "known_error": "In our tests on 28 metals, its plasma frequencies missed the measured ones by 13% in the median and were mostly too high, most of all in the magnets Fe and FeSn, at 1.7 and 2.6 times the measured."}, "notes": ["BoltzTraP2 interpolated the bands from 2970 irreducible k-points. The sums over the Fermi surface are at 300 K, without spin–orbit coupling. The plasma frequency is Drude's, unscreened. All electrons are taken to have one mean free path λ, which isn't calculated. Correlations that make electrons heavier are left out."], "values": {"plasma_frequency_eV": 2.75, "rms_fermi_velocity_1e5_m_per_s": 2.42, "resistivity_times_mean_free_path_1e-16_ohm_m2": 17.3, "lowest_plasma_frequency_eV": 2.38, "highest_plasma_frequency_eV": 3.36, "resistivity_times_mean_free_path_along_best_axis_1e-16_ohm_m2": 12.0, "resistivity_times_mean_free_path_along_worst_axis_1e-16_ohm_m2": 22.1}, "structure": {"cell": {"a": 9.057, "c": 3.796}, "sites": [["Y", "4g", 0.1751, 0.6751, 0], ["Ni", "4g", 0.3765, 0.8765, 0], ["Rh", "2c", 0, 0.5, 0.5], ["Rh", "8j", 0.0661, 0.2052, 0.5], ["Zn", "2a", 0, 0, 0]], "relaxed_in": "r²SCAN", "starting_structure": "a calculated one from the Alexandria database"}, "ground_state": {"method": "r²SCAN", "program": "dft", "energy_above_hull_meV_per_atom": 84, "magnetic_order": "none"}, "notes_on_the_results": {"notes": ["The plasma frequency is 2.38 eV in the ab plane and 3.36 along c, with a root mean square of 2.75. On their own k-mesh, these sums have 0.77 states per eV and atom at the Fermi level.", "The resistivity times λ is 22.1 × 10⁻¹⁶ Ω m² in the ab plane and 12.0 along c, with a harmonic mean of 17.3."]}, "run_times": {"this_property": ["r²SCAN single point with band energies, 18 runs (20 atoms, 126 k-points): from 13 s (bands at 78 k-points) to 2.8 min (bands at 495 k-points) on 16 vCPUs, summing to 13 min.", "BoltzTraP2, band interpolation and Boltzmann transport, 6 runs (20 atoms, 15 bands): from 4 s (40 irreducible k-points) to 1.7 min (2,970 irreducible k-points) on 4 vCPUs (AMD EPYC), summing to 2.2 min.", "Together these used 3.7 vCPU-hours."]}}